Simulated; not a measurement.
{"formula": "ZrNbC2", "space_group": "P4/mmm", "property": "electric field gradients and quadrupole couplings", "method": {"name": "r²SCAN", "program": "dft", "known_error": "In our tests on 74 crystals, 83 quadrupole couplings of various elements lay typically 10% from the measured ones, and within 25% four times in five, though small ones can be far off."}, "notes": ["The gradients are for atoms at rest. Vzz is the tensor's principal value of largest size. A coupling is the size of eQVzz/h, for the isotope's tabulated quadrupole moment Q (Stone, IAEA, INDC(NDS)-0833, 2021). A site's number counts its element's sites in the structure's order."], "caution": "Some of these results are doubtful; see the notes after them.", "values": {"sites": {"Zr": {"Vzz_1e21_V_per_m2": 0.91, "asymmetry": 0.0, "isotope": "91Zr", "quadrupole_coupling_size_MHz": 3.88, "highest_NQR_line_MHz": 1.16}, "Nb": {"Vzz_1e21_V_per_m2": -3.39, "asymmetry": 0.0, "Vzz_axis": "along c (towards a neighbouring C)", "isotope": "93Nb", "quadrupole_coupling_size_MHz": 26.3, "highest_NQR_line_MHz": 4.38}, "C1": {"Vzz_1e21_V_per_m2": -0.2, "asymmetry": 0.0}, "C2": {"Vzz_1e21_V_per_m2": 0.15, "asymmetry": 0.0}}}, "structure": {"cell": {"a": 3.25, "c": 4.576}, "sites": [["Zr", "1a", 0, 0, 0], ["Nb", "1d", 0.5, 0.5, 0.5], ["C", "1b", 0, 0, 0.5], ["C", "1c", 0.5, 0.5, 0]], "relaxed_in": "r²SCAN", "starting_structure": "a calculated one from the Open Quantum Materials Database"}, "ground_state": {"method": "r²SCAN", "program": "dft", "energy_above_hull_meV_per_atom": 33, "magnetic_order": "none"}, "notes_on_the_results": {"notes": ["By Löwdin's projections, Nb's d orbitals hold 3.85 electrons, and dxy + dx²−y² − (dxz + dyz)/2 − dz² is −0.06, with z along the axis of Vzz. These counts move charge from anions to cations, so they compare only between sites with like neighbours, and to about 0.03 electron. A positive imbalance makes Vzz more positive, but uneven p orbitals, which aren't counted, often outweigh it.", "At Zr, C1 and C2, a coarser mesh of k-points may change the gradient by up to a quarter, or by 0.04 × 10²¹ V/m² where it is small.", "The remaining notes are on the crystal's structure and ground state.", "The crystal lies 33 meV per atom above another structure of this formula, one from the Materials Project in space group R-3m."]}, "run_times": {"this_property": ["r²SCAN single point with electric field gradients (4 atoms, 19,584 k-points): 10 s on 16 vCPUs (AMD EPYC).", "r²SCAN single point with electric field gradients (4 atoms, 7,776 k-points): 14 s on 4 vCPUs (AMD EPYC).", "r²SCAN single point (4 atoms, 4,000 k-points): 11 s on 4 vCPUs (AMD EPYC).", "Together these used 4.3 vCPU-minutes."]}}